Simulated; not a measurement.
{"formula": "SrAg2ZnF6", "space_group": "P2_1/c", "property": "refractive index and optical absorption", "method": {"name": "r²SCAN by independent particles, moved to HSE06's gap, without excitons, local fields, phonons or spin–orbit coupling", "program": "dft", "known_error": "In our tests on 54 crystals with direct gaps over 1.2 eV, it missed the refractive index measured below the gap by 3% on average, while Abbe numbers were about a quarter too high, and absorption near the edge was often only half the measured."}, "notes": ["The onsets share the error of HSE06's gap. In our tests on 80 compounds of Cu or Ag, HSE06 missed the measured gap by 0.35 eV on average, and was usually too narrow.", "The remaining notes are on the crystal's structure and ground state.", "r²SCAN puts Cu's and Ag's filled d levels too high, so such a compound's gap is typically 1 to 2 eV too narrow, and can close."], "caution": "Some of these results are doubtful; see the notes after them.", "values": {"refractive_index_at_long_wavelengths": 1.59, "electronic_permittivity": 2.53, "refractive_index_at_589_nm": 1.61, "birefringence_at_long_wavelengths": 0.007, "birefringence_at_589_nm": 0.008, "abbe_number": 57, "onset_of_direct_absorption_at_1_per_μm_eV": 4.77, "onset_above_band_gap_eV": 0.86, "onset_of_direct_absorption_at_10_per_μm_eV": 6.84, "direct_absorption_at_589_nm_per_μm": 0, "efficiency_of_an_ideal_solar_cell_0.5_μm_thick_by_direct_absorption_percent": 0.0}, "structure": {"cell": {"a": 5.796, "b": 6.01, "c": 10.056, "beta": 123.74}, "sites": [["Ag", "4e", 0.2734, 0.0598, 0.752], ["Sr", "2a", 0, 0, 0], ["Zn", "2d", 0.5, 0, 0.5], ["F", "4e", 0.1498, 0.0592, 0.2751], ["F", "4e", 0.2831, 0.6784, 0.0631], ["F", "4e", 0.4032, 0.2196, 0.0731]], "relaxed_in": "r²SCAN", "starting_structure": "a calculated one from the Alexandria database"}, "ground_state": {"method": "r²SCAN", "program": "dft", "energy_above_hull_meV_per_atom": 60, "magnetic_order": "none"}, "notes_on_the_results": {"notes": ["Every transition is moved up by 1.51 eV, which makes the least direct gap 4.00 eV, as in HSE06. The band gap in HSE06 is 3.91 eV, and without phonons nothing is absorbed between the two.", "The transition across r²SCAN's least direct gap, at Γ, is weak: its Kane energy 2|p|²/m is 0.01 eV, as a mean over polarisations. That is summed over the 2 transitions within about 0.03 eV of the lowest. The first transition at that point whose mean Kane energy is 1 eV or more lies 2.62 eV higher.", "Direct absorption that is under 1 per μm, but can still matter in a thick piece, begins at the least direct gap of 4.00 eV.", "Some polarisation reaches 1 per μm at 4.66 eV, and at 4.92 eV all of them do, a spread of 0.26 eV. The first polarisation lies along a and the last nearly perpendicular to the ab plane, 87° apart.", "Up to 11 eV, the mean ε₂, smoothed by 0.1 eV, has a peak of 2.4 at 10.0 eV.", "Spin–orbit coupling, which is left out, narrows the band gap by 0.08 eV, and may move the onsets by as much."]}, "run_times": {"this_property": ["HSE06 single point with band energies (20 atoms, 36 k-points, bands at 6 k-points): 37 s on 16 vCPUs (AMD EPYC).", "r²SCAN single point with independent-particle optics, 2 runs (20 atoms, 60 k-points): 41 s (1 k-point for the optics, 40 empty bands) and 9.5 min (72 empty bands, k·p interpolation between the k-points) on 4 vCPUs (AMD EPYC).", "Together these used 51 vCPU-minutes."]}}